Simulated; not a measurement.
{"formula": "AcCuCl4", "space_group": "I4_1/a", "property": "effective masses", "method": {"name": "r²SCAN+rVV10 without spin–orbit coupling or phonons, as the bare bands' conductivity masses, averaged over each edge's carriers at 300 K", "program": "The DFT code and BoltzTraP2 26.3.1"}, "notes": ["A carrier's mass is the harmonic mean over directions.", "The distance to the next band is the least at one k-point, among the states within 0.1 eV of the edge.", "Coordinates of k are in the reciprocal axes of the conventional cell.", "The remaining notes are on the crystal's structure and ground state.", "r²SCAN binds monovalent Cu in halides too weakly against divalent Cu and the metal, by 0.3 to 0.5 eV for each Cu atom in our tests against measurement. So it makes the real CuCl, CuBr and CuI unstable, and halides with less Cu too stable.", "r²SCAN+rVV10 puts Cu's and Ag's filled d levels too high, so such a compound's gap is typically 1 to 2 eV too narrow, and can close."], "caution": "Some of these results are doubtful; see the notes after them.", "values": {"electron_mass_mₑ": 1.2, "electron_masses_by_direction_mₑ": {"in the ab plane": 0.91, "along c": 2.8}, "electron_density_of_states_mass_mₑ": 3.2, "effective_density_of_conduction_states_at_300_K_per_cm3": 1.5e+20, "conduction_bottom_at": "near k = (0.57, 0.19, 0)", "distance_to_the_next_conduction_band_eV": 0.22, "hole_mass_mₑ": 9.7, "hole_masses_by_direction_mₑ": {"in the ab plane": 9.7, "along c": 9.8}, "hole_density_of_states_mass_mₑ": 9.1, "effective_density_of_valence_states_at_300_K_per_cm3": 6.9e+20, "valence_top_at": "Γ", "distance_to_the_next_valence_band_eV": 0.0}, "structure": {"origin_choice": 2, "cell": {"a": 6.553, "c": 14.098}, "sites": [["Cu", "4a", 0, 0.25, 0.125], ["Ac", "4b", 0, 0.25, 0.625], ["Cl", "16f", 0.1561, 0.0145, 0.7939]], "relaxed_in": "r²SCAN+rVV10", "starting_structure": "a calculated one from the Alexandria database"}, "ground_state": {"method": "r²SCAN+rVV10", "program": "dft", "energy_above_hull_meV_per_atom": 52, "magnetic_order": "none"}, "notes_on_the_results": {"notes": ["The remaining notes are on the crystal's structure and ground state.", "The crystal's relaxation began in space group C2/c with 12 atoms in the primitive cell, and ended within 0.03 Å of the higher symmetry of space group I4_1/a."], "on_the_method": {"known_error": "We have no test on bands as narrow as its holes', whose masses depend strongly on the functional, and whose real carriers often hop as small polarons, while in our tests the electrons' masses of 12 semiconductors were 8% off HSE06's."}}, "run_times": {"this_property": ["r²SCAN+rVV10 single point with band energies, 5 runs (12 atoms, 32 k-points): from 15 s (bands at 62 k-points) to 69 s (bands at 320 k-points) on 16 vCPUs (Intel Xeon), summing to 3.6 min.", "r²SCAN+rVV10 single point with band energies (12 atoms, 32 k-points, bands at 1 k-point): 35 s on 4 vCPUs (Intel Xeon).", "BoltzTraP2, band interpolation and Boltzmann transport (12 atoms, 8 bands, 562 irreducible k-points): 8 s on 4 vCPUs (Intel Xeon).", "Together these used 61 vCPU-minutes."]}}